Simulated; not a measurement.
{"formula": "CaNbO2N", "space_group": "Pmc2_1", "property": "band gap under pressure", "method": {"name": "r²SCAN, from cells of slightly less and more volume with the shape and atoms relaxed, at 0 K", "program": "dft", "known_error": "In our tests of r²SCAN on nine mostly stiff crystals without moments, the gap's dE/d ln V was on average 1.0 eV from the measured one and its dE/dP 7 meV per GPa, though a soft crystal's error per GPa can be many times that."}, "notes": ["The remaining notes are on the crystal's structure and ground state.", "The gap in r²SCAN is typically 20 to 30% too narrow, by our tests."], "structure": {"cell": {"a": 7.794, "b": 5.575, "c": 5.719}, "sites": [["Ca", "2a", 0, 0.2376, 0], ["Ca", "2b", 0.5, 0.2525, 0.0872], ["Nb", "4c", 0.2547, 0.2632, 0.5567], ["O", "2a", 0, 0.3345, 0.5433], ["O", "2b", 0.5, 0.1537, 0.4954], ["O", "4c", 0.2035, 0.039, 0.222], ["N", "4c", 0.2965, 0.4602, 0.8126]], "relaxed_in": "r²SCAN", "starting_structure": "a calculated one from the Open Quantum Materials Database"}, "values": {"gap_slope_with_pressure_meV_per_GPa": -44.7, "gap_slope_with_log_volume_eV": 6.35, "least_direct_gap_slope_with_log_volume_eV": 6.0, "hydrostatic_bulk_modulus_GPa": 142}, "ground_state": {"method": "r²SCAN", "program": "dft", "energy_above_hull_meV_per_atom": 2, "band_gap_eV": 2.07, "magnetic_order": "none"}, "notes_on_the_results": {"notes": ["With 2% less and more volume (steps of 0.02 in ln V), and the shape and atoms relaxed, the pressure changes by +3.05 and −2.63 GPa, which is a bulk modulus of 142 GPa. Each 1% of volume changes a by 0.21%, b by 0.35% and c by 0.44%.", "The r²SCAN gap changes by −125 meV when squeezed and by +129 meV when stretched, so dE/d ln V is 6.35 eV and dE/dP is −44.7 meV per GPa.", "The least direct gap changes by −121 meV when squeezed and by +119 meV when stretched, so its dE/d ln V is 6.00 eV and its dE/dP is −42.3 meV per GPa."]}, "run_times": {"this_property": ["r²SCAN relaxation in a fixed cell, 8 runs (20 atoms, 150 k-points): from 18 s (4 steps) to 36 s (6 steps) on 16 vCPUs (AMD EPYC), summing to 3.4 min.", "r²SCAN single point with band energies, 3 runs (20 atoms, 36 k-points, bands at 49 k-points): 10 to 13 s each on 16 vCPUs (AMD EPYC), summing to 35 s.", "Together these used 64 vCPU-minutes."]}}